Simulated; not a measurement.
{"formula": "Sr3UZr2N6", "space_group": "C2/m", "property": "phonon spectrum", "method": {"name": "harmonic phonons by finite displacements in r²SCAN", "program": "The DFT code for the forces and phonopy 4.13 for the interpolation, with our own scripts for the force constants and sums", "known_error": "In our tests on crystals that r²SCAN makes magnetic metals, the highest optical frequency at Γ, without any longitudinal shift, was typically 4% from the measured one and at worst 19% (12 crystals), but it gave a stable ferromagnet (hcp Co) a large imaginary mode in two programs."}, "notes": ["The force constants are from frozen waves at 6 distinct wavevectors, on a superlattice that is at least 11 Å across.", "The electrons are smeared by 0.15 eV, which weakens any anomaly that comes from the Fermi surface.", "The sums over the modes are given whether or not the crystal survives to each temperature, and leave out anharmonicity, thermal expansion, the electrons' part and the spins' part.", "The k-points can move a metal's low modes far: in our tests a denser mesh raised one by half in one metal, and made a large imaginary one real in another.", "The spectrum is that of this magnetic state, and weak moments that the real metal lacks could hide an instability.", "An instability that the Fermi surface causes between the calculated wavevectors could be missed, as could a weak one to a uniform strain.", "The Debye temperature is that of a Debye spectrum with the same mean frequency, and can lie far from the usual one, which rests on the sound waves.", "The dispersion's lines are in the reciprocal axes of the conventional cell, and run from Γ up to the wave that doubles the primitive cell. A point with * is interpolated, which is least sure for the lowest branches, and can make a real mode imaginary.", "Wavevectors q are in the reciprocal axes of the conventional cell. After ≡ comes the shortest equivalent one.", "The vibrations are calculated without spin–orbit coupling, which can shift them with such heavy atoms.", "The remaining notes are on the crystal's structure and ground state.", "A partly filled 5f shell has several states in r²SCAN, and a calculation can end in one that is up to 0.1 eV per atom above the lowest, with another gap and another ranking of the magnetic orders. In our tests, r²SCAN's volumes for metals with moments on uranium ran from 4% too small to 7% too large. In our tests against measurement, r²SCAN bound U₂N₃ too strongly, by 0.12 to 0.15 eV per atom, though it had UN's formation energy right.", "DFT can miss strong correlation in the 5f bands of uranium, so the real states at the Fermi level may be quite different.", "r²SCAN can give a metal moments that are too large, or that the real one lacks, and can choose the wrong order."], "caution": "The crystal's structure or ground state is in some doubt; see the notes after the results.", "structure": {"cell": {"a": 5.931, "b": 10.267, "c": 6.253, "beta": 108.43}, "sites": [["Sr", "2a", 0, 0, 0], ["Sr", "4g", 0, 0.3308, 0], ["U", "2d", 0, 0.5, 0.5], ["Zr", "4h", 0, 0.1664, 0.5], ["N", "4i", 0.2338, 0, 0.6976], ["N", "8j", 0.2318, 0.334, 0.6976]], "relaxed_in": "r²SCAN", "starting_structure": "a calculated one from the Alexandria database"}, "values": {"has_imaginary_modes": false, "highest_frequency_cm-1": 559, "optical_frequencies_at_gamma_cm-1": [116, 117, 133, 135, 144, 148, 168, 169, 177, 185, 209, 209, 210, 214, 225, 299, 300, 317, 358, 371, 373, 375, 384, 385, 396, 422, 425, 429, 437, 447, 500, 519, 555], "frequencies_at_zone_boundary_cm-1": {"q = (0, 0, 1/2)": [74, 74, 100, 100, 120, 135, 143, 148, 157, 158, 168, 174, 182, 183, 209, 209, 211, 213, 300, 303, 334, 357, 362, 363, 372, 383, 384, 394, 422, 431, 438, 445, 451, 471, 500, 533], "q = (1, 0, 0) ≡ (0, 1, 0)": [90, 91, 97, 108, 116, 118, 137, 144, 151, 156, 158, 161, 180, 193, 197, 204, 206, 260, 284, 323, 333, 341, 360, 366, 379, 387, 387, 394, 413, 414, 439, 449, 460, 486, 494, 558], "q = (1/2, 1/2, 0)": [93, 99, 100, 117, 128, 129, 136, 143, 145, 154, 158, 166, 176, 191, 197, 198, 209, 245, 283, 319, 347, 350, 359, 363, 365, 382, 385, 402, 410, 419, 449, 449, 462, 486, 491, 543], "q = (1/2, 1/2, 1/2)": [101, 104, 109, 118, 118, 119, 128, 137, 139, 153, 161, 161, 178, 189, 196, 204, 211, 261, 287, 314, 333, 342, 367, 368, 376, 377, 385, 389, 394, 414, 447, 469, 474, 488, 502, 559], "q = (1, 0, 1/2) ≡ (0, 1, 1/2)": [109, 111, 120, 121, 127, 127, 132, 138, 144, 147, 148, 155, 182, 191, 194, 197, 214, 245, 290, 312, 343, 347, 359, 364, 369, 374, 380, 381, 416, 418, 447, 475, 478, 489, 496, 546]}, "dispersion_cm-1": {"(ζ, 0, 0)": {"ζ = 0": [0, 0, 0, 116, 117, 133, 135, 144, 148, 168, 169, 177, 185, 209, 209, 210, 214, 225, 299, 300, 317, 358, 371, 373, 375, 384, 385, 396, 422, 425, 429, 437, 447, 500, 519, 555], "ζ = 1/2*": [88, 88, 113, 122, 127, 130, 132, 134, 142, 153, 165, 173, 182, 182, 192, 202, 228, 230, 298, 318, 335, 340, 356, 367, 372, 376, 384, 400, 426, 432, 438, 440, 460, 485, 498, 543], "ζ = 1": [90, 91, 97, 108, 116, 118, 137, 144, 151, 156, 158, 161, 180, 193, 197, 204, 206, 260, 284, 323, 333, 341, 360, 366, 379, 387, 387, 394, 413, 414, 439, 449, 460, 486, 494, 558]}, "(0, ζ, 0)": {"ζ = 0": [0, 0, 0, 116, 117, 133, 135, 144, 148, 168, 169, 177, 185, 209, 209, 210, 214, 225, 299, 300, 317, 358, 371, 373, 375, 384, 385, 396, 422, 425, 429, 437, 447, 500, 519, 555], "ζ = 1/2*": [54, 58, 94, 116, 121, 123, 134, 139, 148, 152, 172, 173, 177, 181, 198, 219, 220, 245, 294, 314, 338, 348, 362, 377, 377, 379, 384, 412, 413, 416, 420, 427, 443, 506, 520, 552], "ζ = 1": [90, 91, 97, 108, 116, 118, 137, 144, 151, 156, 158, 161, 180, 193, 197, 204, 206, 260, 284, 323, 333, 341, 360, 366, 379, 387, 387, 394, 413, 414, 439, 449, 460, 486, 494, 558]}, "(0, 0, ζ)": {"ζ = 0": [0, 0, 0, 116, 117, 133, 135, 144, 148, 168, 169, 177, 185, 209, 209, 210, 214, 225, 299, 300, 317, 358, 371, 373, 375, 384, 385, 396, 422, 425, 429, 437, 447, 500, 519, 555], "ζ = 1/4*": [47, 48, 82, 110, 111, 132, 135, 145, 146, 169, 170, 177, 183, 207, 208, 210, 213, 214, 300, 301, 324, 358, 368, 369, 375, 376, 391, 392, 424, 427, 428, 443, 443, 500, 508, 541], "ζ = 1/2": [74, 74, 100, 100, 120, 135, 143, 148, 157, 158, 168, 174, 182, 183, 209, 209, 211, 213, 300, 303, 334, 357, 362, 363, 372, 383, 384, 394, 422, 431, 438, 445, 451, 471, 500, 533]}}, "density_of_states": {"bin_width_cm-1": 40, "percent_of_modes": [0, 2, 10, 18, 12, 7, 1, 5, 6, 15, 8, 7, 5, 3]}, "mean_frequency_cm-1": 279, "mean_frequency_by_element_cm-1": {"Sr": 152, "U": 146, "Zr": 181, "N": 397}, "debye_temperature_of_the_mean_frequency_K": 535, "widest_gap_cm-1": 22, "branch_groups": [{"branches": 18, "range_cm-1": [0, 261], "kinetic_energy_percent": {"Sr": 50, "Zr": 31, "U": 16}}, {"branches": 17, "range_cm-1": [283, 523], "kinetic_energy_percent": {"N": 97}}, {"branches": 1, "range_cm-1": [533, 559], "kinetic_energy_percent": {"N": 99}}], "zero_point_energy_meV_per_atom": 51.9, "vibrational_free_energy_meV_per_atom": {"50 K": 52, "100 K": 50, "200 K": 39, "298 K": 19, "600 K": -81, "1000 K": -271}, "vibrational_entropy_J_per_K_mol_atoms": {"50 K": 1.4, "100 K": 5.9, "200 K": 15.4, "298 K": 23.2, "600 K": 39.1, "1000 K": 51.5}, "isochoric_heat_capacity_J_per_K_mol_atoms": {"50 K": 3.6, "100 K": 9.9, "200 K": 17.7, "298 K": 21.0, "600 K": 23.8, "1000 K": 24.5}, "isochoric_specific_heat_at_298_K_J_per_g_K": 0.329, "mean_on_site_force_constant_N_per_m": {"Sr": 128, "U": 370, "Zr": 204, "N": 135}, "rms_displacement_along_one_axis_at_298_K_Å": {"Sr": 0.069, "U": 0.051, "Zr": 0.063, "N": 0.074}, "rms_displacement_along_one_axis_at_0_K_Å": {"Sr": 0.037, "U": 0.024, "Zr": 0.034, "N": 0.057}, "rms_displacement_by_axis_at_298_K_Å": {"Sr": {"a": 0.07, "b": 0.07, "c": 0.068}, "U": {"a": 0.05, "b": 0.049, "c": 0.053}, "Zr": {"a": 0.062, "b": 0.061, "c": 0.065}, "N": {"a": 0.075, "b": 0.075, "c": 0.071}}}, "ground_state": {"method": "r²SCAN", "program": "dft", "energy_above_hull_meV_per_atom": 1, "magnetic_order": "antiferromagnetic", "kind_of_order_is_decided_in_this_method": false}, "notes_on_the_results": {"notes": ["The zone's boundary is listed only where a wave doubles the cell. The softest mode there has 50% of its kinetic energy on U and 43% on Zr.", "The forces are those of its calculated antiferromagnetic order at 0 K.", "The remaining notes are on the crystal's structure and ground state.", "The ground state's moments on uranium are the spins alone, without the orbital moments that spin–orbit coupling brings. The real moments on uranium, and their order, may be quite different, and in many such metals they vanish.", "The magnetic order is undecided, since the lowest states are too close to rank with confidence."]}, "run_times": {"this_property": ["r²SCAN single point, 99 runs (spin-polarised): from 97 s (24 atoms, 180 k-points) to 28 min (48 atoms, 90 k-points) on 16 vCPUs, summing to 15 h.", "phonopy, phonon spectrum and thermal properties from given force constants (12 atoms): 2 s on 4 vCPUs (AMD EPYC).", "phonopy, phonon density of states from given force constants (12 atoms): 2 s on 4 vCPUs (AMD EPYC).", "phonopy, phonon dispersion from given force constants (12 atoms): 1 s on 4 vCPUs (AMD EPYC).", "Together these used 234 vCPU-hours."]}}